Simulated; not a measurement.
{"title": "A matched pair for the selective deposition of HfO₂: Hf(NMe₂)₄, with SiMe₃(NMe₂) as the inhibitor, on F-covered TiN and on HfO₂", "precursor": "Hf(NMe₂)₄ [tetrakis(dimethylamido)hafnium]", "inhibitor": "SiMe₃(NMe₂) [(dimethylamino)trimethylsilane]", "co-reactant": "H₂O [water]", "series": ["Selective deposition: Hf(NMe₂)₄ [tetrakis(dimethylamido)hafnium], after SiMe₃(NMe₂) [(dimethylamino)trimethylsilane], on two surfaces. The first is each member in turn, and the second is amorphous HfO₂ with 6.7 OH per nm²"], "method": "Plane-wave PAW DFT, on periodic slabs. Learned potentials quenched any glass and proposed the poses and paths, and r²SCAN+rVV10 refined the lowest, so it gives the structures, bond lengths and charges. The other functionals' energies are single points on those structures, with hybrids only where the slab has a gap. A lower pose or path may exist, and only a few sorts of first reaction were searched. On a layer those were up to three sorts at what is left of the surface, and one attack on the inhibitor.", "known_errors": "Such calculations failed our test of whether they predict a measured selectivity. A kinetic rule, which we fixed beforehand, turned their energies into a call of growth on one surface, on the other, or with no selectivity. It was right for 22 of 50 published cases (44%), where always saying “no selectivity” is right for 25. Of the 25 selective cases it got 6 and had 3 backwards, and it called 9 of the other 25 selective. Where all the functionals agreed it was right for 19 of 38. On 24 further cases it got 11, as does that same guess. This tests the slabs, the energies and that rule together, and says nothing of any one energy's accuracy. The simpler comparisons of rates that are given here weren't tested themselves, and neither they nor the methods' agreement should be read as a forecast of whether or where a film grows. Each surface is one small, ideal patch, which is taken to stay as it is. A rate is that of the most reactive site that was found, however scarce, so a face with few such sites can seem as reactive as one with many. Steps, grain boundaries, dirt, later reactions, the precursor's decomposition in the gas and the growth of nuclei are left out, so a ratio of first steps' rates isn't a film's selectivity. This method's transition states missed our check against measurements: r²SCAN+rVV10 put 18 of 19, mostly of small molecules on silicon and metals, lower against the gas than experiments do, and was off by 0.38 eV on average (76% of their mean size, or 3.7 decades in a rate at 250 °C), and rev-vdW-DF2 by 0.30 eV (59%). A second check judged r²SCAN+rVV10's mean errors by pass marks that we fixed beforehand. Its measurements are mostly of small molecules, and its desorptions mostly of weakly bound ones, near 200 K. The 55 free-energy barriers to desorption from metals were 22% off, mostly too high, which passes, but is no better than guessing one value for all (rev-vdW-DF2 was 30% off, mostly too low, and misses). Without Au and Ag r²SCAN+rVV10's error is 32%, which would miss. The 31 on bare oxides and graphite were 18% off, which passes (rev-vdW-DF2 was 29% off, and misses). The 20 prefactors of desorption were 1.5 decades off, mostly too high, which only just passes, but is no better than guessing one value for all. The 16 free-energy barriers to a first reaction on metals were 26% off, mostly too low, which misses (rev-vdW-DF2 was 26% off, mostly too low, and misses). The 14 free-energy barriers to a layer's decomposition on metals were 51% off, mostly too high, which misses, and is no better than guessing one value for all (rev-vdW-DF2 was 50% off, and misses). The worst was four times too high, in a perfect layer that left its fragments no free site, and 3 more layers gave no value. The 10 chances that a precursor reacts at a collision were 4.2 decades off, too high in 8, which misses, and is no better than guessing one value for all (rev-vdW-DF2 was 4.0 decades off, too high in 8, and misses). About half of those references are our estimates from the dose that saturates a face, whereas the calculation is for its best site. The 12 chances that H₂ or CH₄ reacts at a collision with a metal were 1.6 decades off, too high in 12, which passes (rev-vdW-DF2 was 1.0 decades off, too high in 10, and passes). The 43 full layers' densities were 27% off, which misses. On metals the outcome was right for 42 of 43 molecules that react on heating, and 18 of 27 that leave whole, which misses. Another 5 of its slowest cases hadn't ended. No rate was checked for a precursor of Mo, Ru or Hf, on a native oxide, or for any precursor on a layer.", "definitions": "Energies are electronic ones, in eV, with no zero-point term. A binding energy, a top and a reaction energy count from the surface and the molecule apart, and are negative where they lie lower. A reaction's top is its highest saddle, or what stands in for one, and its products may lie higher still. Its barrier is that top above the whole molecule's bound state, as it's given. No barrier was searched between that state and the gas or a path's start, so the desorption barrier is taken as the binding's size. A reaction's values are those of the site where its path was followed, and its product may lie lower at another. A table of the fastest reaction's rates takes each method's own fastest at each temperature. But on a layer each reaction's way in from the gas was followed too, and gives the top where it's the harder step. A layer's loss counts from the intact layer, with any co-reactant apart. It's that of one of the better-held molecules, so a weaker one may go sooner, and the last ones later. A method that has no value for it is given r²SCAN+rVV10's in the fates. Those and the uptakes are a freshly dosed layer's, before any co-reactant. A star marks what is bound to the surface, and ·H a molecule or ligand that has taken up a hydrogen.", "rates": {"about": "Rates are by transition-state theory, from each named method's energies on r²SCAN+rVV10's structures, with a value for each temperature. The spread is the range of the methods' logarithms. rev-vdW-DF2 and optB88-vdW are close kin, so their agreement shows little. Gases are ideal, with their translation, rigid rotation, symmetry number and spin. Calculated vibrations are r²SCAN+rVV10's harmonic ones, of the whole molecule and of the surface's light atoms that it engages. A small imaginary one counts as real, and any under 50 cm⁻¹ is raised to that. Estimated vibrations come from a rule of ours, which turns a gas's rigid motions into soft vibrations and is fitted to calculated ones, so their prefactors are only typical ones. On 919 calculated states, most of them outside that fit, it misses the free energy's thermal part by 12% on average (about 13-fold in a rate at 280 °C), and by far more with bulky ligands, so it's shifted to match a like calculated state where there is one. For a bulky precursor that is bonded or reacting on an insulator's layer, that shift instead comes from fits of ours to how tightly its structure is held, made on about 4,000 calculated states. With each face left out in turn, they miss those states' thermal part by 5% on average (about threefold in a rate at 250 °C). They're less sure in the most crowded states, and at a top that is no saddle. Every site is taken to cover 0.2 nm², to match the calculated one, to ignore its neighbours and to trap each molecule that strikes it while it's empty. Desorption follows from that by detailed balance. “At once” marks a constant over kT/h, about 10¹³ s⁻¹, where this theory fails and no spread is given. A reaction's rate is how fast an unreacted site is converted for good, if that were its only reaction. A product can fall back until its by-product leaves, or until a further step uses it up, which is assumed to take a second. Only the time that a site spends unreacted is counted, so a rate can exceed that step's. A layer's group that leaves as a molecule counts as lost only once it's in the gas. The rate includes the wait for a molecule, so it can't exceed the collisions, and methods that all reach that limit may still differ on the barrier. Tunnelling, other conformers and a weakly bound molecule's free gliding are left out, so the spread isn't the whole error. These are single steps on an ideal face, and not rates of growth.", "celsius": [150, 250, 350], "pressures_Pa": {"precursor": 10, "inhibitor": 100, "co-reactant": 100}}, "surfaces": {"F-covered TiN": {"is": "TiN(111), with a full layer of F in the places of the next N", "note": "The full, ordered layer is an idealised ending.", "work_function_eV": {"r²SCAN+rVV10": 4.31}}, "HfO₂": {"is": "amorphous HfO₂ with 6.7 OH per nm²", "note": "This is one patch of 1.2 nm² of one glass, whose sites differ from each other and from other patches'.", "slab's_band_edges_from_the_vacuum_eV": {"r²SCAN+rVV10": {"highest_filled": -5.69, "lowest_empty": -1.4}, "HSE06-D3(BJ)": {"highest_filled": -6.39, "lowest_empty": -1.07}}}}, "precursor_on_the_clean_surfaces": {"F-covered TiN": {"cell": "0.93 nm², 108 atoms before the gas, 3×3 k-points and 570 eV", "whole_molecule": {"held_by": "no bond or hydrogen bond, going by distances", "shortest_distances_Å": {"its Hf to the face's F": 3.45}, "bader_charge_of_the_bound_molecule_e": 0.08, "binding_energy_eV": {"r²SCAN+rVV10": -0.71, "rev-vdW-DF2": -0.55, "optB88-vdW": -0.93, "spread": "0.38 eV (54%)"}, "vibrations": "calculated", "desorption": {"log10_rate_constant_per_second": {"r²SCAN+rVV10": [12.6, "at once", "at once"], "rev-vdW-DF2": ["at once", "at once", "at once"], "optB88-vdW": [10.0, 11.9, "at once"]}}}, "fastest_reaction_by_r²SCAN+rVV10_at_250_C": {"equation": "F* + Hf(NMe₂)₄ → NMe₂* + HfF(NMe₂)₃", "doubts": ["Some of these results are doubtful; see the notes after them."], "sort": "a swap of its NMe₂ for the face's F", "lengths_at_its_top_Å": {"Hf–N, parting": 3.3, "Hf–F, forming": 2.01, "N–Ti, forming": 2.06}, "desorption_barrier_of_the_by_product_eV": "The products lie under 0.1 eV higher apart than where the path ended, which may be a strained state.", "vibrations": "calculated", "notes_on_the_results": {"doubts": ["Its saddle is very loose, or another motion's.", "On its path the molecule comes near its periodic image, so the values include that contact."]}}}, "HfO₂": {"cell": "1.19 nm², 105 atoms before the gas, 1×1 k-points and 540 eV", "doubts": ["Some of these results are doubtful; see the notes after them."], "whole_molecule": {"held_by": "1 bond between its Hf and the face's O, 1 bond between its N and the face's Hf and 1 hydrogen bond between its N and the face's H", "shortest_distances_Å": {"its Hf to the face's O": 2.13, "its N to the face's Hf": 2.33, "its N to the face's H": 1.88}, "its_most_stretched_bond": "Hf–N, by 11%", "bader_charge_of_the_bound_molecule_e": 0.07, "binding_energy_eV": {"r²SCAN+rVV10": -2.19, "rev-vdW-DF2": -1.83, "optB88-vdW": -2.14, "HSE06-D3(BJ)": -2.18, "ωB97M-V": -2.24, "spread": "0.41 eV (19%)"}, "vibrations": "calculated", "desorption": {"log10_rate_constant_per_second": {"r²SCAN+rVV10": [-2.5, 2.2, 5.5], "rev-vdW-DF2": [1.7, 5.7, 8.3], "optB88-vdW": [-1.9, 2.7, 5.9], "HSE06-D3(BJ)": [-2.4, 2.3, 5.5], "ωB97M-V": [-3.2, 1.7, 5.0], "spread": [4.9, 4.0, 3.3]}}}, "fastest_reaction_by_r²SCAN+rVV10_at_250_C": {"equation": "O–H* + Hf(NMe₂)₄ → O–Hf(NMe₂)₃* + HNMe₂", "doubts": ["Some of these results are doubtful; see the notes after them."], "sort": "exchange of its NMe₂ with the face's O–H", "lengths_at_its_top_Å": {"O–H, parting": 1.1, "H–N, forming": 1.5, "Hf–O, forming": 2.56}, "desorption_barrier_of_the_by_product_eV": {"r²SCAN+rVV10": 1.08, "rev-vdW-DF2": 0.94, "optB88-vdW": 1.08, "HSE06-D3(BJ)": 0.92, "ωB97M-V": 1.17, "spread": "0.25 eV (23%)"}, "vibrations": "calculated and estimated", "notes_on_the_results": {"doubts": ["Another proposed path, which might be lower, came to nothing in DFT."]}}, "other_reactions": [{"equation": "Hf(NMe₂)₄ → HfC₈H₂₄N₄(H)*, with what it took from the face in brackets", "no_result": "DFT followed it, but its top, its product or its rate was unsound, so its values are left out. As calculated it wasn't clearly faster than those that are given, though it might be."}, {"equation": "Hf(NMe₂)₄ → Hf(NMe₂)₃* + NMe₂*", "no_result": "DFT followed it, but its top, its product or its rate was unsound, so its values are left out. As calculated it wasn't clearly faster than those that are given, though it might be."}], "notes_on_the_results": {"doubts": ["The face has rearranged under the bound molecule, in that 1 of its Hf–O bonds parted. The binding includes that, and no barrier to it was searched for."]}}}, "inhibitor_on_the_clean_surfaces": {"F-covered TiN": {"cell": "0.93 nm², 108 atoms before the gas, 3×3 k-points and 570 eV", "whole_molecule": {"held_by": "no bond or hydrogen bond, going by distances", "shortest_distances_Å": {"its H to the face's F": 2.5}, "bader_charge_of_the_bound_molecule_e": 0.04, "binding_energy_eV": {"r²SCAN+rVV10": -0.51, "rev-vdW-DF2": -0.42, "optB88-vdW": -0.65, "spread": "0.23 eV (45%)"}, "vibrations": "calculated", "desorption": {"log10_prefactor_per_second_at_250_C": 16.7, "log10_rate_constant_per_second": {"r²SCAN+rVV10": [11.9, 12.9, "at once"], "rev-vdW-DF2": ["at once", "at once", "at once"], "optB88-vdW": [10.3, 11.6, 12.4]}}}, "fastest_reaction_by_r²SCAN+rVV10_at_250_C": {"equation": "F* + SiMe₃(NMe₂) → NMe₂* + SiMe₃F", "doubts": ["Some of these results are doubtful; see the notes after them."], "sort": "a swap of its NMe₂ for the face's F", "lengths_at_its_top_Å": {"Si–N, parting": 2.4, "Si–F, forming": 1.73, "N–Ti, forming": 2.29}, "reaction_energy_with_the_by_product_in_the_gas_eV": {"r²SCAN+rVV10": 0.67, "rev-vdW-DF2": 0.79, "optB88-vdW": 0.72, "spread": "0.12 eV (18%)"}, "vibrations": "calculated", "log10_prefactor_per_second_at_250_C": 8.8, "notes_on_the_results": {"doubts": ["Its saddle is that of one stage of the reaction, and wasn't joined to the reactants and the product, so a higher one may lie on the way."]}}}, "HfO₂": {"cell": "1.19 nm², 105 atoms before the gas, 1×1 k-points and 540 eV", "whole_molecule": {"held_by": "1 bond between its N and the face's Hf", "shortest_distances_Å": {"its N to the face's Hf": 2.73}, "its_most_stretched_bond": "Si–N, by 4%", "bader_charge_of_the_bound_molecule_e": 0.02, "binding_energy_eV": {"r²SCAN+rVV10": -1.17, "rev-vdW-DF2": -0.89, "optB88-vdW": -1.18, "HSE06-D3(BJ)": -1.27, "ωB97M-V": -1.31, "spread": "0.42 eV (36%)"}, "vibrations": "calculated", "desorption": {"log10_prefactor_per_second_at_250_C": 19.3, "log10_rate_constant_per_second": {"r²SCAN+rVV10": [6.9, 9.3, 10.9], "rev-vdW-DF2": [10.4, 12.1, "at once"], "optB88-vdW": [6.9, 9.3, 10.9], "HSE06-D3(BJ)": [5.8, 8.4, 10.1], "ωB97M-V": [5.3, 8.0, 9.8], "spread": [5.1, 4.1, null]}}}, "fastest_reaction_by_r²SCAN+rVV10_at_250_C": {"equation": "O–H* + SiMe₃(NMe₂) → O–SiMe₃* + HNMe₂", "sort": "exchange of its NMe₂ with the face's O–H", "lengths_at_its_top_Å": {"O–H, parting": 1.67, "H–N, forming": 1.04, "Si–O, forming": 1.85}, "reaction_energy_with_the_by_product_in_the_gas_eV": {"r²SCAN+rVV10": -0.96, "rev-vdW-DF2": -0.85, "optB88-vdW": -0.94, "HSE06-D3(BJ)": -1.02, "ωB97M-V": -0.95, "spread": "0.17 eV (18%)"}, "desorption_barrier_of_the_by_product_eV": {"r²SCAN+rVV10": 0.95, "rev-vdW-DF2": 0.84, "optB88-vdW": 1.01, "HSE06-D3(BJ)": 0.97, "ωB97M-V": 0.93, "spread": "0.17 eV (18%)"}, "vibrations": "calculated", "log10_prefactor_per_second_at_250_C": 11.8}, "other_reactions": [{"equation": "SiMe₃(NMe₂) → SiMe₃* + NMe₂*, with further changes of bonds", "doubts": ["Some of these results are doubtful; see the notes after them."], "r²SCAN+rVV10": {"reaction_energy_eV": -1.41}, "notes_on_the_results": {"doubts": ["Bonds other than its own changed too, and the energies include that.", "Its reaction energy is that of a lower form of the product, to which no way was calculated."]}}]}}, "inhibitor_layers": {"F-covered TiN": {"no_layer": "No layer was built, since by r²SCAN+rVV10 the whole molecule leaves within a second even at 100 °C, and no reaction that was found would leave a lasting product within an hour at 1 kPa and up to 400 °C."}, "HfO₂": {"height_Å": 3.5, "bonds_to_the_face": {"Si–O": {"for_each_molecule": 1.0, "mean_Å": 1.66}}, "share_of_the_face_hidden_from_above": 0.76, "widest_opening_from_above_Å": 3.5, "widest_opening_with_one_missing_Å": 5.1, "face's_protons_left_in_the_cell": {"O–H": 5}, "energy_of_adding_the_first_eV": {"r²SCAN+rVV10": -1.02, "rev-vdW-DF2": -0.89, "optB88-vdW": -1.01, "HSE06-D3(BJ)": -1.08, "ωB97M-V": -1.03, "spread": "0.19 eV (19%)"}, "loss_by_heat": {"equation": "C₃H₉OSi* + H* → C₃H₁₀OSi", "note": "In r²SCAN+rVV10 its top is crossed far faster than this, and the rate is set by the escape of what leaves.", "reaction_energy_with_the_by_product_adsorbed_eV": {"r²SCAN+rVV10": 0.79, "rev-vdW-DF2": 0.72, "optB88-vdW": 0.72, "HSE06-D3(BJ)": 0.78, "ωB97M-V": 0.82, "spread": "0.10 eV (13%)"}, "reaction_energy_with_the_by_product_in_the_gas_eV": {"r²SCAN+rVV10": 2.28, "rev-vdW-DF2": 2.02, "optB88-vdW": 2.25, "HSE06-D3(BJ)": 2.31, "ωB97M-V": 2.36, "spread": "0.34 eV (15%)"}, "vibrations": "calculated", "log10_rate_per_molecule_per_second": {"r²SCAN+rVV10": [-7.8, -2.8, 0.5], "rev-vdW-DF2": [-4.7, -0.3, 2.6], "optB88-vdW": [-7.4, 0.8], "HSE06-D3(BJ)": [-8.2, -3.1, 0.3], "ωB97M-V": [-8.7, -3.6, -0.1]}}, "loss_by_H₂O": {"equation": "C₃H₉OSi* + H₂O → C₃H₁₀OSi + OH*", "reaction_energy_with_the_by_product_in_the_gas_eV": {"r²SCAN+rVV10": 0.47, "rev-vdW-DF2": 0.45, "optB88-vdW": 0.6, "HSE06-D3(BJ)": 0.62, "ωB97M-V": 0.55, "spread": "0.17 eV (36%)"}, "vibrations": "calculated", "log10_rate_per_molecule_per_second": {"r²SCAN+rVV10": [0.6, 1.0, 1.1], "rev-vdW-DF2": [0.1, 0.3, 0.5], "optB88-vdW": [0.1, 0.5, 0.7], "HSE06-D3(BJ)": [-0.7, -0.3, 0.0], "ωB97M-V": [-0.4, 0.3, 0.5], "spread": [1.3, 1.3, 1.1]}}}}, "precursor_on_a_full_layer": {"HfO₂": {"note": "These take the layer as given, though r²SCAN+rVV10 doesn't show it to stay at 350 °C.", "cell": "1.19 nm², with 141 atoms in the slab and its layer, 1×1 k-points and a cutoff of 540 eV", "not_searched": ["The clean face's reaction Hf(NMe₂)₄ → Hf(NMe₂)₃* + NMe₂* wasn't searched here."], "whole_molecule": {"held_by": "no bond or hydrogen bond, going by distances", "shortest_distances_Å": {"its N to an inhibitor's H": 2.48}, "height_of_its_Hf_above_the_undisturbed_layer's_highest_heavy_atom_Å": 0.6, "bader_charge_of_the_bound_molecule_e": 0.01, "binding_energy_eV": {"r²SCAN+rVV10": -0.94, "rev-vdW-DF2": -0.76, "optB88-vdW": -1.22, "HSE06-D3(BJ)": -1.06, "ωB97M-V": -1.1, "spread": "0.46 eV (49%)"}, "vibrations": "estimated", "desorption": {"log10_prefactor_per_second_at_250_C": 19.1, "log10_rate_constant_per_second": {"r²SCAN+rVV10": [9.2, 11.1, 12.4], "rev-vdW-DF2": [11.4, 12.9, "at once"], "optB88-vdW": [5.9, 8.5, 10.1], "HSE06-D3(BJ)": [7.8, 10.0, 11.4], "ωB97M-V": [7.3, 9.6, 11.1], "spread": [5.5, 4.4, null]}}}, "fastest_reaction_by_r²SCAN+rVV10_at_250_C": {"equation": "Hf(NMe₂)₄ → HfC₈H₂₄N₄(H)*, with what it took from the face in brackets", "doubts": ["Some of these results are doubtful; see the notes after them."], "sort": "a reaction in which the face's O–H bond parts", "lengths_at_its_top_Å": {"O–H, parting": 1.2, "N–H, forming": 1.34}, "reaction_energy_eV": {"r²SCAN+rVV10": -0.79, "rev-vdW-DF2": -0.58, "optB88-vdW": -1.09, "HSE06-D3(BJ)": -0.82, "ωB97M-V": -0.91, "spread": "0.51 eV (65%)"}, "vibrations": "calculated and estimated", "log10_prefactor_per_second_at_250_C": 10.8, "notes_on_the_results": {"doubts": ["By r²SCAN+rVV10 at 250 °C its product mostly falls back, so its rate rests on the assumed further step, and would be higher if that is quicker.", "Its product has a HfC₈H₂₅N₄ with no bond to the face or the layer. Whether that would stay wasn't calculated."]}}, "other_reactions": [{"equation": "O–H* + Hf(NMe₂)₄ → O–Hf(NMe₂)₃* + HNMe₂", "doubts": ["Some of these results are doubtful; see the notes after them."], "notes_on_the_results": {"doubts": ["The search drew one of the face's own O atoms 2.1 Å up in the products, and the energies include that. No barrier to that was calculated.", "Other bonds changed too, or an inhibitor was pushed up, and the energies include that."]}}, {"equation": "O–[C₃H₉Si]* + Hf(NMe₂)₄ → O–Hf(NMe₂)₃* + [C₃H₉Si]NMe₂, where the inhibitor's group is in square brackets", "doubts": ["Some of these results are doubtful; see the notes after them."], "notes_on_the_results": {"doubts": ["Its saddle wasn't followed down to the reactants and the products.", "Other bonds changed too, or an inhibitor was pushed up, and the energies include that."]}}]}}, "precursor_on_a_layer_with_one_molecule_missing": {"HfO₂": {"note": "These take the layer as given, though r²SCAN+rVV10 doesn't show it to stay at 350 °C.", "cell": "1.19 nm², with 129 atoms in the slab and its layer, 1×1 k-points and a cutoff of 540 eV", "not_searched": ["The clean face's reaction Hf(NMe₂)₄ → Hf(NMe₂)₃* + NMe₂* wasn't searched here."], "whole_molecule": {"held_by": "no bond or hydrogen bond, going by distances", "shortest_distances_Å": {"its H to the face's Hf": 2.69}, "height_of_its_Hf_above_the_undisturbed_layer's_highest_heavy_atom_Å": 0.2, "bader_charge_of_the_bound_molecule_e": 0.01, "binding_energy_eV": {"r²SCAN+rVV10": -1.04, "rev-vdW-DF2": -0.9, "optB88-vdW": -1.33, "HSE06-D3(BJ)": -1.25, "ωB97M-V": -1.15, "spread": "0.43 eV (41%)"}, "vibrations": "estimated", "desorption": {"log10_prefactor_per_second_at_250_C": 19.1, "log10_rate_constant_per_second": {"r²SCAN+rVV10": [8.1, 10.2, 11.6], "rev-vdW-DF2": [9.7, 11.5, 12.7], "optB88-vdW": [4.6, 7.4, 9.3], "HSE06-D3(BJ)": [5.6, 8.2, 9.9], "ωB97M-V": [6.8, 9.1, 10.7], "spread": [5.1, 4.1, 3.4]}}}, "other_reactions": [{"doubts": ["Its top is a structure with a sum of its reacting bonds' lengths held where, in DFT's own scan along that, the force on its spring changed sign.", "Some of these results are doubtful; see the notes after them."], "notes_on_the_results": {"doubts": ["Its top is a constrained structure, and no saddle.", "Other bonds changed too, or an inhibitor was pushed up, and the energies include that."]}}]}}, "comparison": {"about": "These are calculated steps on ideal slabs, and no forecast of whether or where a film grows, even where the methods agree. A rule that we built on such steps called 22 of 50 published cases of selective deposition rightly (44%), where always saying “no selectivity” gets 25. What follows comes from the same states as the rates above. The precursor's uptake is how often an empty site gains it for at least a second. Where the bound molecule stays that long, every collision is assumed to count, less any that a calculated saddle before that state turns back. Otherwise it's the collisions times the chance of its likeliest reaction that leaves its central atom there. It has a range where a product can fall back or carry that atom off, or where the whole molecule, if it ignored its neighbours, would fill most sites but leaves within a second, as the further step that uses that state up takes a second or no time. Where r²SCAN+rVV10 has a by-product leave within that second, its calculated exit is the further step, and gives no range. By our own criterion the inhibitor stays where a lone molecule takes the layer's form within 100 s at 100 Pa, and then can't return to the gas within a second. A form that loses an H to a metal, or an acidic one to a bare metallic nitride's N or a metal's adsorbed O (whose hop to the metal is assumed), stays instead unless it's over 0.2 eV uphill in free energy, with that H adsorbed or gone as H₂ at 0.1 Pa, and always where we lack the H's energy. The layer is then taken to be complete, unless heat removes one of its molecules, or takes one over the top of a scission on a metal (other than a β hydrogen's), within a second, which may only thin it, and the precursor then has no rate. Nor has it where a form that wouldn't last crosses such a top, or loses one of two fragments other than H, sooner than it returns to the gas. Otherwise, where no form stays the surface is taken to be clean, though a few molecules may still break there, and where only another form does, whose layer wasn't calculated, the precursor has no rate. A layer is full by our own cut-off on what a further molecule gains, and a missing molecule's site is as it was before the inhibitor came. Further bonds, cross-links and reactions of a molecule's leftover ligands are left out, and only a few sorts of loss were searched. A form that has given off a by-product is assumed not to return, though on a hydroxylated oxide it might, by taking a neighbouring OH's proton.", "the_inhibitor's_fate": {"F-covered TiN": {"r²SCAN+rVV10": ["reacts too slowly to stay", "reacts too slowly to stay", "reacts too slowly to stay"], "rev-vdW-DF2": ["reacts too slowly to stay", "reacts too slowly to stay", "reacts too slowly to stay"], "optB88-vdW": ["reacts too slowly to stay", "reacts too slowly to stay", "reacts too slowly to stay"]}, "HfO₂": {"r²SCAN+rVV10": ["stays", "stays", "thins or decomposes"], "rev-vdW-DF2": ["stays", "stays", "thins or decomposes"], "optB88-vdW": ["stays", "stays", "thins or decomposes"], "HSE06-D3(BJ)": ["stays", "stays", "thins or decomposes"], "ωB97M-V": ["stays", "stays", "stays"]}}, "at_250_C": {"the inhibitor": "By r²SCAN+rVV10, on F-covered TiN the inhibitor reacts too slowly to stay, and on HfO₂ it stays. On HfO₂ heat removes a better-held molecule of the layer in about 10^3 s (C₃H₉OSi* + H* → C₃H₁₀OSi, +2.3 eV). What that leaves can differ from the calculated gap. On HfO₂ H₂O removes a better-held molecule of the layer in about 10^-1 s (C₃H₉OSi* + H₂O → C₃H₁₀OSi + OH*, +0.5 eV). What that leaves can differ from the calculated gap. On HfO₂ one more molecule would still lower the free energy, by about 0.8 eV, so a real layer is probably denser, and may block better. The film's own surface is like HfO₂, so in this model further doses of the inhibitor would fare on the film as they do there.", "without the inhibitor": "By r²SCAN+rVV10, on F-covered TiN the precursor soon desorbs, and has no reaction, as far as our few DFT runs show, that leaves its central atom there. On HfO₂ the precursor is taken up by reacting (O–H* + Hf(NMe₂)₄ → O–Hf(NMe₂)₃* + HNMe₂), at about 10^4 s⁻¹."}}, "run_times": {"about": "Measured hours of all the calculations that this pair draws on, most of which other records share. A card is a GPU.", "programs": ["dft", "dft", "PET-MAD-S 1.6.0", "dft-python", "simple-dftd3 1.7"], "r²SCAN+rVV10": {"core_hours": 1455.98}, "rev-vdW-DF2": {"core_hours": 60.21}, "optB88-vdW": {"core_hours": 71.16}, "HSE06-D3(BJ)": {"core_hours": 12.44, "card_hours": 0.41}, "ωB97M-V": {"core_hours": 35.39, "card_hours": 0.89}, "searches, and other runs": {"core_hours": 517.0, "card_hours": 0.26}}}